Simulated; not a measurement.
{"formula": "LiGaSi2O6", "space_group": "C2/c", "property": "point defect", "of": {"defect": "V on Li's site"}, "method": {"name": "r²SCAN supercell at one k-point, searched from several starting structures in PBEsol, corrected for its size, and set against HSE06's band edges", "program": "VASP 6.6.1, with our DFT code for the band edges and the permittivity, and pydefect 0.10.1 for the correction", "known_error": "Twenty-nine levels of Ti to Cu, nearly all in tetrahedral semiconductors, were 0.2 eV from measured ones on average, but both in gaps of over 3.5 eV were 0.8 too high; formation energies were 0.5 eV off for Schottky and Frenkel pairs, nearly all in halides, and a like calculation of neutral oxygen vacancies was 0.8 eV off."}, "notes": ["Charges from +4 to 0 were calculated, in a supercell of 80 atoms whose images lie 9.6 Å apart. There, at one mean-value k-point, away from Γ, VASP relaxed 31 defect structures with PBEsol, and then, with r²SCAN, the best at each charge that the defect held. A relaxation stops, often at its first step in the second functional, once it is predicted to gain under 4 meV more in the first or 8 meV in the second, and that gain is counted. One that runs out of steps may have up to 50 meV left. The size correction (after Kumagai and Oba) uses a static permittivity of 7.3 to 9.6 by axis.", "Where V has a partly filled d or f shell, its levels are less sure, since r²SCAN misplaces such a shell.", "Only the nearest neighbours are listed, so longer bonds may be left out.", "The remaining notes are on the crystal's structure and ground state.", "The gap in r²SCAN is typically 20 to 30% too narrow, by our tests."], "caution": "Some of these results are doubtful; see the notes after them.", "values": {"stable_charges": null, "transition_levels": null, "formation_energy_with_fermi_level_at_valence_band_top_eV": null, "formation_energy_with_fermi_level_in_mid_gap_eV": null}, "structure": {"cell": {"a": 9.563, "b": 8.594, "c": 5.274, "beta": 110.34}, "sites": [["Li", "4e", 0, 0.243, 0.25], ["Ga", "4e", 0, 0.5987, 0.25], ["Si", "8f", 0.2026, 0.0912, 0.7383], ["O", "8f", 0.114, 0.4159, 0.1444], ["O", "8f", 0.133, 0.2616, 0.6707], ["O", "8f", 0.1432, -0.0034, 0.4537]], "relaxed_in": "r²SCAN", "starting_structure": "a measured one from the Crystallography Open Database"}, "ground_state": {"method": "r²SCAN", "program": "our DFT code", "energy_above_hull_meV_per_atom": 13, "magnetic_order": "none"}, "notes_on_the_results": {"notes": ["The band edges are HSE06's, by our DFT code, 6.5 eV apart. Aligned by the mean electrostatic potential, HSE06's valence-band top lies 0.85 eV below r²SCAN's, and its conduction-band bottom 0.29 eV above r²SCAN's, whose gap is 5.38 eV with the supercell's settings. Unless it is said below, a deep level stays put while those edges move, so its depth changes by that edge's shift.", "The defect's levels aren't settled, since the perfect crystal itself gains by the distortion that the defect sets off.", "What follows is what came out all the same, and none of it is settled. Started from the distortion around one of the defect's states, the perfect supercell falls by 0.10 eV in PBEsol, and each state's energy may hold a gain of that kind. As the Fermi level rises through the gap, the defect's charge goes from +3 to +2, then +1, then 0. (+3/+2) lies 0.72 eV above the valence-band top and 5.80 eV below the conduction-band bottom. (+2/+1) lies 2.93 eV above the valence-band top and 3.58 eV below the conduction-band bottom. (+1/0) isn't settled: at a charge of 0, a further electron may well be held like the one before it, but this method can't show by how much. It isn't known whether the defect can turn negative.", "At a charge of +3, with one unpaired electron and 87% of the atoms' spin on one V, it has 6 O at 1.94 to 2.16 Å, where Li had 4 O at 2.03 to 2.15 Å, and lies 0.4 Å off the site. At a charge of +2, with two unpaired electrons and 97% of the atoms' spin on one V, it has 7 O at 2.02 to 2.39 Å, where Li had 4 O at 2.03 to 2.15 Å, and lies 0.4 Å off the site. At a charge of +1, with three unpaired electrons and 98% of the atoms' spin on one V, it has 6 O at 2.10 to 2.45 Å, where Li had 4 O at 2.03 to 2.15 Å, and lies 0.3 Å off the site.", "Formation energy, not settled: 0.34 eV with the Fermi level in mid-gap (−6.57 eV at the valence-band top and 3.51 eV or less at the conduction-band bottom), under the conditions of growth that favour the defect most, with chemical potentials, counted from the elements at 0 K, of −1.23 eV for V and −1.86 eV for Li, in equilibrium with elemental Ga, solid SiO₂ from the Materials Project, solid LiGaSiO₄ from the Materials Project and solid GaV₂O₄ (structure by analogy). Where the energy is below zero, the defect would form until it had moved the Fermi level. These energies put the crystal 13 meV per atom above its competing phases of other formulas, which is within the functional's error, so it is taken as level with them, which narrows the chemical potentials' range or fixes them.", "At a charge of +2 the defect can capture an electron from the conduction-band bottom, which frees 3.58 eV. Its luminescence isn't settled, since its levels aren't, so these numbers are only for information. The atoms then move, by 3.4 amu^½ Å in mass-weighted distance, and give 1.41 eV to phonons, so the emission peaks at 2.17 eV. Of that relaxation, 0.48 eV is the correction for the cell's size, mostly for the ions' polarisation beyond it. The motion and its forces are only those within the cell. By the forces that set off that motion, the phonons' mean energy is 69 meV, and so the Huang–Rhys factor is 21. That makes the band 0.73 eV wide at half its height in the cold, and 0.79 eV at 300 K. The two states' parabolas cross 0.83 eV up, which is the classical barrier to capture without light. Any error in HSE06's gap passes into these energies.", "These further numbers aren't settled. By r²SCAN's own states, at +4, +3, +2, +1 and 0, (+1/0) lies 0.32 eV inside the conduction band. A carrier in a wide orbital is counted from its band edge there, and moves with it from r²SCAN to HSE06. The energy of so spread an electron depends on the cell. At its one k-point, the perfect crystal's lowest empty level lies 0.59 eV above the conduction-band bottom.", "Another form of this crystal is 1 meV per atom lower, so this one may be unstable to a distortion that this supercell can't hold."]}, "run_times": {"this_property": ["Our DFT code, r²SCAN single point (20 atoms, 48 k-points): 9 s on 4 vCPUs (AMD EPYC).", "Our DFT code, HSE06 single point with band energies (20 atoms, 30 k-points, bands at 1 k-point): 46 s on 16 vCPUs (AMD EPYC).", "Our DFT code, r²SCAN single point with band energies (20 atoms, 96 k-points, bands at 4 k-points): 13 s on 4 vCPUs (AMD EPYC).", "Our DFT code, r²SCAN DFPT Γ-point phonons, permittivity and Born charges with their ground state (20 atoms, 48 k-points, further k-points of its own for the field's response): 27 s on 16 vCPUs (AMD EPYC).", "pydefect, finite-size charge corrections, 29 runs: 2 to 3 s each on 4 vCPUs (AMD EPYC), summing to 60 s.", "Its runs, timed or not, include those on the perfect crystal, and any on an element, but not those behind its hull of competing phases."]}}